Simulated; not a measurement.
{"formula": "Y2MnF8", "space_group": "C2/m", "property": "effective masses", "method": {"name": "r²SCAN+U without spin–orbit coupling or phonons, as the bare bands' conductivity masses, averaged over each edge's carriers at 300 K", "program": "The DFT code and BoltzTraP2 26.3.1"}, "notes": ["A carrier's mass is the harmonic mean over directions.", "The distance to the next band is the least at one k-point, among the states within 0.1 eV of the edge.", "The moments are held in their order, which a real crystal may have lost at 300 K. Another order, even of nearly the same energy, can halve or double a heavy mass.", "Values are capped at 50 mₑ. A heavier mass is only rough, and the interpolation's noise can make it far too light.", "These masses can depend strongly on the U, and with the same U two codes differed by a quarter in one of our tests. Real carriers in such a crystal may hop as small polarons, which are left out.", "The remaining notes are on the crystal's structure and ground state.", "In our tests on five chlorides and bromides, the gap in r²SCAN with a U was up to 1.5 eV too narrow. We have tested no fluoride, whose gap may be several eV too narrow.", "r²SCAN+U can choose the wrong magnetic order, or give one to a crystal that really has none."], "caution": "Some of these results are doubtful; see the notes after them.", "structure": {"cell": {"a": 14.352, "b": 3.612, "c": 5.321, "beta": 109.79}, "sites": [["Y", "4i", 0.3262, 0, 0.317], ["Mn", "2a", 0, 0, 0], ["F", "4i", 0.0936, 0, 0.4305], ["F", "4i", 0.1773, 0, 0.9619], ["F", "4i", 0.2813, 0, 0.676], ["F", "4i", 0.4596, 0, 0.1814]], "relaxed_in": "r²SCAN+U (U = 1.7 eV on Mn)", "starting_structure": "a calculated one from the Alexandria database"}, "values": {"electron_mass_mₑ": 1.2, "electron_masses_by_direction_mₑ": {"along b": 1.1, "at 18° from the normal to the ab plane": 1.2, "at 18° from a": 1.4}, "electron_density_of_states_mass_mₑ": 1.0, "effective_density_of_conduction_states_at_300_K_per_cm3": 2.6e+19, "distance_to_the_next_conduction_band_of_its_spin_eV": 0.1, "hole_mass_mₑ": "over 50", "hole_masses_by_direction_mₑ": {"along b": "over 50", "at 4° from c": "over 50", "at 4° from the normal to the bc plane": "over 50"}, "hole_density_of_states_mass_mₑ": 31, "effective_density_of_valence_states_at_300_K_per_cm3": 4.2e+21, "distance_to_the_next_valence_band_of_its_spin_eV": 0.03}, "ground_state": {"method": "r²SCAN+U", "program": "dft", "energy_above_hull_meV_per_atom": 47, "magnetic_order": "antiferromagnetic"}, "notes_on_the_results": {"notes": ["Holes: 76 mₑ along b, 180 at 4° from c and 970 at 4° from the normal to the bc plane, with a harmonic mean of 150. Their density-of-states mass, with all bands and valleys, is 30.5 mₑ. At the edge's own wavevector, the next band of its spin lies 0.10 eV lower. Among the states within 0.1 eV of the edge, that vertical distance falls to about 0.03 eV.", "The magnetic cell is twice as large as the crystal's primitive cell. That folds the bands, so the next band can be the same one, brought from another wavevector."], "on_the_method": {"known_error": "We have no test on magnets or on bands as narrow as its holes', whose masses depend strongly on the functional and the U, and whose real carriers often hop as small polarons."}}, "run_times": {"this_property": ["r²SCAN+U single point with band energies, 5 runs (22 atoms, 192 k-points, spin-polarised): from 39 s (bands at 123 k-points) to 77 s (bands at 320 k-points) on 16 vCPUs (AMD EPYC), summing to 4.7 min.", "BoltzTraP2, band interpolation and Boltzmann transport (22 atoms, 12 bands, 328 irreducible k-points): 10 s on 4 vCPUs (AMD EPYC).", "Together these used 76 vCPU-minutes."]}}